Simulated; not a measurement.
{"formula": "ZnIn2SnP4", "space_group": "I-42m", "property": "lattice thermal conductivity", "of": {"temperature_K": 300}, "method": {"name": "the phonons' Boltzmann equation with three-phonon, four-phonon and isotope scattering, and wave-like tunnelling between branches, on forces from r²SCAN", "program": "The DFT code, phono3py 4.13 and FourPhonon 1.3, with our own scripts for the force constants", "known_error": "In our test of r²SCAN near 300 K on 44 crystals that are bonded in three dimensions, it lay typically 13% above single crystals' measured values and 50% above polycrystals', and one in ten was off by a factor of 2."}, "notes": ["The crystal is taken as perfectly ordered, and any mixing of its elements on one kind of site, as in a solid solution, would usually lower the conductivity, and greatly if their masses differ widely.", "The conductivity is a mean over directions, for the perfect lattice as it is at 0 K, whether or not that survives to this temperature.", "The force constants were fitted to the forces in 140 randomly displaced supercells, with Born charges found by perturbation theory with r²SCAN.", "The strongest bonds set the cubic forces' share, which says little of a loosely held atom.", "The carriers' medians are weighted by the heat that each mode carries, and that of the free path needn't be the product of the other two. These medians follow whichever modes still carry the heat, so more scattering can raise them.", "Branches are counted from the lowest at each wavevector.", "The phonons' mesh has 1,210 wavevectors, and a listed mode's share of the heat is that of all its equivalent wavevectors together. The modes nearest Γ also stand for the longer waves that the mesh misses, so their shares, and those of the lowest frequencies, depend on the mesh. The four-phonon rates are sampled at random, so the lifetime and share of a mode that is scattered mostly that way can be far off.", "The grains' walls are taken to scatter every phonon. The values by axis within one grain have the bulk crystal's tunnelling.", "Wavevectors q are in the reciprocal axes of the conventional cell.", "The values leave out spin–orbit coupling."], "structure": {"cell": {"a": 5.775, "c": 11.587}, "sites": [["Zn", "2a", 0, 0, 0], ["In", "4d", 0, 0.5, 0.25], ["Sn", "2b", 0, 0, 0.5], ["P", "8i", 0.2401, 0.2401, 0.1189]], "relaxed_in": "r²SCAN", "starting_structure": "a calculated one, made by putting other elements into a structure from the Materials Project or the Crystallography Open Database and relaxing it with the learned potential PET-OMat"}, "values": {"conductivity_W_per_m_K": 38, "conductivity_by_axis_W_per_m_K": {"a": 38, "b": 38, "c": 39}, "isotopically_pure_conductivity_W_per_m_K": 41, "conductivity_in_100_nm_grains_W_per_m_K": 10, "conductivity_by_axis_within_one_100_nm_grain_W_per_m_K": {"a": 10, "b": 10, "c": 9.5}, "frequency_below_which_heat_is_carried_in_100_nm_grains_cm-1": {"50%": 69, "90%": 121}, "percent_of_heat_by_the_lowest_three_branches_in_100_nm_grains": 54, "lattice_thermal_diffusivity_mm2_per_s": 25, "isochoric_heat_capacity_MJ_per_m3_K": 1.54, "heat_carriers": {"median_free_path_nm": 450, "median_speed_km_per_s": 2.5, "median_lifetime_ps": 170, "percent_of_heat_capacity_that_carries_half_the_heat": 1.3}, "frequency_below_which_heat_is_carried_cm-1": {"50%": 51, "90%": 98}, "percent_of_heat_by_frequency_cm-1": {"0 to 20": 9, "20 to 40": 23, "40 to 60": 37, "60 to 80": 15, "80 to 100": 7, "100 to 120": 6, "over 120": 3}, "percent_of_heat_by_branch": {"1": 28, "2": 28, "3": 25, "4": 1, "5": 2, "6": 2, "7 to 24": 14}, "modes_that_carry_the_most_heat": [{"branch": 3, "at": "q = (1/11, 0, 0)", "equivalent_wavevectors": 4, "frequency_cm-1": 25, "speed_km_per_s": 4.7, "lifetime_ps": 600, "percent_of_heat": 4.3}, {"branch": 3, "at": "q = (1/11, 1/11, 1/5)", "equivalent_wavevectors": 8, "frequency_cm-1": 51, "speed_km_per_s": 5.2, "lifetime_ps": 290, "percent_of_heat": 4.0}, {"branch": 3, "at": "q = (1/11, 0, 1/5)", "equivalent_wavevectors": 8, "frequency_cm-1": 40, "speed_km_per_s": 5.0, "lifetime_ps": 210, "percent_of_heat": 3.0}, {"branch": 1, "at": "q = (1/11, 0, 1/5)", "equivalent_wavevectors": 8, "frequency_cm-1": 18, "speed_km_per_s": 2.3, "lifetime_ps": 660, "percent_of_heat": 2.0}, {"branch": 1, "at": "q = (1/11, 0, 0)", "equivalent_wavevectors": 4, "frequency_cm-1": 16, "speed_km_per_s": 3.0, "lifetime_ps": 660, "percent_of_heat": 1.9}, {"branch": 3, "at": "q = (1/11, 1/11, 0)", "equivalent_wavevectors": 4, "frequency_cm-1": 38, "speed_km_per_s": 4.9, "lifetime_ps": 260, "percent_of_heat": 1.8}, {"branch": 3, "at": "q = (0, 0, 1/5)", "equivalent_wavevectors": 2, "frequency_cm-1": 28, "speed_km_per_s": 4.8, "lifetime_ps": 430, "percent_of_heat": 1.8}, {"branch": 2, "at": "q = (1/11, 0, 0)", "equivalent_wavevectors": 4, "frequency_cm-1": 17, "speed_km_per_s": 3.1, "lifetime_ps": 510, "percent_of_heat": 1.6}], "heat_capacity_weighted_anharmonic_linewidth_percent_of_frequency": 0.33, "cubic_forces_at_classical_thermal_displacements_percent_of_harmonic": 17, "four_phonon_percent_of_heat_carrying_phonons_scattering": 20, "tunnelling_percent_of_conductivity": 0}, "ground_state": {"method": "r²SCAN", "program": "dft", "energy_above_hull_meV_per_atom": 8, "magnetic_order": "none"}, "notes_on_the_results": {"notes": ["The conductivity would be 28% higher without four-phonon scattering, and 1% lower in the relaxation-time approximation.", "Our own correction for the longest sound waves, which phono3py's mesh samples poorly, gives 11% of the conductivity.", "By the fitted force constants, the lowest optical mode at Γ is 77 cm⁻¹, moving the atoms mostly perpendicular to c, with 41% of its kinetic energy on In, 24% on Sn, 21% on Zn and 15% on P; and the lowest mode of the waves that double the cell, at q = (1/2, 1/2, 0), is 55 cm⁻¹, moving the atoms mostly perpendicular to c, with 83% of its kinetic energy on In and 17% on P.", "A separate calculation of its harmonic spectrum, by frozen waves, found no imaginary mode at its own wavevectors.", "The remaining notes are on the crystal's structure and ground state.", "At its size, the gap in r²SCAN is typically 20 to 40% too narrow, by our tests, and can be under half the real one."]}, "run_times": {"this_property": ["Drawing of randomly displaced supercells: 2 s on 4 vCPUs (AMD EPYC).", "r²SCAN single point, 80 runs: from 8 s (32 atoms, 12 k-points) to 15 s (40 atoms, 12 k-points) on 16 vCPUs (AMD EPYC), summing to 15 min.", "r²SCAN single point, 64 runs: from 12 s (24 atoms, 9 k-points) to 40 s (32 atoms, 9 k-points) on 4 vCPUs (AMD EPYC), summing to 22 min.", "r²SCAN DFPT permittivity and Born charges with their ground state (8 atoms, 147 k-points, 8×8×8 k-mesh for the density and further k-points of its own for the field's response): 76 s on 16 vCPUs (AMD EPYC).", "phono3py and FourPhonon, phonon Boltzmann transport with three-phonon scattering and randomly sampled four-phonon processes, after a fit of force constants to given forces (8 atoms, 1,210 three-phonon q-points): 3.3 min on 16 vCPUs (AMD EPYC).", "Together these used 6.7 vCPU-hours."]}}